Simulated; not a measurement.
{"formula": "IrPt3Ge4", "space_group": "Pm", "property": "electric field gradients and quadrupole couplings", "method": {"name": "r²SCAN", "program": "dft", "known_error": "These runs use's own PAW data, which differ from the ground state's."}, "notes": ["The gradients are for atoms at rest. Vzz is the tensor's principal value of largest size. A coupling is the size of eQVzz/h, for the isotope's tabulated quadrupole moment Q (Stone, IAEA, INDC(NDS)-0833, 2021). A site's number counts its element's sites in the structure's order.", "Spin–orbit coupling is left out, which can move the gradients at and beside Ir and Pt. In our tests it moved some heavy elements' by next to nothing, and Bi's in Bi₂Se₃ by over half."], "caution": "Some of these results are doubtful; see the notes after them.", "structure": {"cell": {"a": 5.643, "b": 3.709, "c": 6.16, "beta": 90.23}, "sites": [["Ir", "1a", 0, 0, 0], ["Pt", "1a", 0.4981, 0, 0.109], ["Pt", "1b", 0.4919, 0.5, 0.4981], ["Pt", "1b", 0.9935, 0.5, 0.6119], ["Ge", "1a", 0.308, 0, 0.7198], ["Ge", "1a", 0.8166, 0, 0.3867], ["Ge", "1b", 0.1767, 0.5, 0.2136], ["Ge", "1b", 0.6929, 0.5, 0.8973]], "relaxed_in": "r²SCAN", "starting_structure": "a calculated one from the Open Quantum Materials Database"}, "values": {"sites": {"Ir": {"Vzz_1e21_V_per_m2": -6.09, "asymmetry": 0.86, "Vzz_axis": "at 61° to its shortest bond (to Ge)", "isotope": "191Ir", "quadrupole_coupling_size_MHz": 120, "highest_NQR_line_MHz": 67.0}, "Pt1": {"Vzz_1e21_V_per_m2": 9.67, "asymmetry": 0.94}, "Pt2": {"Vzz_1e21_V_per_m2": 8.09, "asymmetry": 0.29}, "Pt3": {"Vzz_1e21_V_per_m2": 6.9, "asymmetry": 0.43}, "Ge1": {"Vzz_1e21_V_per_m2": -10.3, "asymmetry": 0.67, "isotope": "73Ge", "quadrupole_coupling_size_MHz": 48.9, "highest_NQR_line_MHz": 7.85}, "Ge2": {"Vzz_1e21_V_per_m2": -7.45, "asymmetry": 0.43, "isotope": "73Ge", "quadrupole_coupling_size_MHz": 35.3, "highest_NQR_line_MHz": 5.8}, "Ge3": {"Vzz_1e21_V_per_m2": 11.4, "asymmetry": 0.42, "isotope": "73Ge", "quadrupole_coupling_size_MHz": 53.9, "highest_NQR_line_MHz": 8.86}, "Ge4": {"Vzz_1e21_V_per_m2": 8.55, "asymmetry": 0.56, "isotope": "73Ge", "quadrupole_coupling_size_MHz": 40.5, "highest_NQR_line_MHz": 6.58}}}, "ground_state": {"method": "r²SCAN", "program": "dft", "energy_above_hull_meV_per_atom": 2, "magnetic_order": "none"}, "notes_on_the_results": {"notes": ["By Löwdin's projections in the DFT code, Ir's d orbitals hold 8.12 electrons, and dxy + dx²−y² − (dxz + dyz)/2 − dz² is −0.01, with z along the axis of Vzz. These counts move charge from anions to cations, so they compare only between sites with like neighbours, and to about 0.03 electron. A positive imbalance makes Vzz more positive, but uneven p orbitals, which aren't counted, often outweigh it.", "The gradient at Pt1, Pt2 and Pt3 is what is left of large parts that cancel.", "The gradient at Ir is less sure than the known error says.", "At Pt1, Pt2, Pt3, Ge1, Ge2, Ge3 and Ge4, a coarser mesh of k-points may change the gradient by up to a quarter, or by 0.04 × 10²¹ V/m² where it is small.", "We haven't compared a gradient at Pt1, Pt2 and Pt3 with measurement, so the known error doesn't cover it.", "Where the asymmetry is near 1, Vzz's sign and axis say little."]}, "run_times": {"this_property": ["r²SCAN single point with electric field gradients (8 atoms, 3,024 k-points): 49 s on 16 vCPUs (Intel Xeon).", "r²SCAN single point with electric field gradients on a coarser k-mesh as a check (8 atoms, 1,456 k-points): 4.2 min on 4 vCPUs (Intel Xeon).", "r²SCAN single point (8 atoms, 700 k-points): 25 s on 16 vCPUs (AMD EPYC).", "Together these used 36 vCPU-minutes."]}}